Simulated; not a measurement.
{"formula": "Ga2AsP", "space_group": "I-42d", "property": "Pockels effect", "method": {"name": "r²SCAN perturbation theory for χ⁽²⁾, the Raman tensors, the Born charges and the vibrations at Γ, in a clamped cell at 0 K and at low optical frequency", "program": "The DFT code, with our own scripts for combining those by Veithen, Gonze and Ghosez's formula", "known_error": "In our tests on ten bulk crystals with gaps over 1.5 eV in r²SCAN, a main entry was typically 16% from the measured one and 0.6 to 1.3 times it, but three or four times off against films of AlN and GaN, and other entries were rougher."}, "notes": ["r is in Voigt's notation, with x, y and z along a, b and c. Symmetry gives the entries that aren't listed, and all change sign in the inverted crystal.", "Each largest value is over all polarisations of the light and directions of the field. The field's sense, which isn't given, is the one that makes r positive, and its parts' signs follow that.", "A field E changes the refractive index n by −n³rE/2.", "The remaining notes are on the crystal's structure and ground state.", "The gap in r²SCAN is typically 20 to 30% too narrow, by our tests."], "structure": {"cell": {"a": 5.558, "c": 11.104}, "sites": [["Ga", "8d", 0.2621, 0.25, 0.125], ["As", "4a", 0, 0, 0], ["P", "4b", 0, 0, 0.5]], "relaxed_in": "r²SCAN", "starting_structure": "a calculated one from the Alexandria database"}, "values": {"largest_r_pm_per_V": 1.96, "largest_n3r_pm_per_V": 65.1, "largest_n3r_over_the_permittivity_along_the_field_pm_per_V": 5.28, "of_the_largest_r": {"light_polarised": "at θ = 54° from z and φ = 45° from x", "field": "at θ = 55° from z and φ = 45° from x", "electrons_part_pm_per_V": 2.72, "ions_part_pm_per_V": -0.77, "clamped_permittivity_along_the_field": 12.3, "vibrations_that_give_most": [{"frequency_cm-1": 339, "part_pm_per_V": -0.22, "kinetic_energy": "81% on P and 18% on Ga"}, {"frequency_cm-1": 264, "part_pm_per_V": -0.21, "kinetic_energy": "59% on As and 40% on Ga"}, {"frequency_cm-1": 260, "part_pm_per_V": -0.14, "kinetic_energy": "52% on As and 48% on Ga"}]}, "r_pm_per_V": {"r41": 1.7, "r63": 1.68}, "electrons_parts_pm_per_V": {"r41": 2.36, "r63": 2.35}, "ions_parts_pm_per_V": {"r41": -0.66, "r63": -0.67}, "refractive_indices_for_light_polarised": {"across c": 3.218, "along c": 3.213}}, "ground_state": {"method": "r²SCAN", "program": "dft", "energy_above_hull_meV_per_atom": 3, "magnetic_order": "none"}, "notes_on_the_results": {"notes": ["The electrons' response keeps r²SCAN's own gap, which is about 1.6 eV on its k-mesh, though a mesh can miss the band edges. The cell is clamped, as above its acoustic resonances, so the part that a piezoelectric strain adds is left out.", "The product n³r is largest for about the same light and field as r.", "The ratio of n³r to the clamped permittivity along the field is largest for about the same light and field as r.", "The remaining notes are on the crystal's structure and ground state.", "An estimate puts this formula's other structure higher. It rests on a stored DFT result in the DFT code's r²SCAN+rVV10, shifted by a fit to the scale of the DFT code's r²SCAN. Only the shift depends on a structure that a learned potential relaxed."]}, "run_times": {"this_property": ["r²SCAN DFPT Raman tensors and χ⁽²⁾ with their ground state (8 atoms, 4×4×4 k-mesh, 11×11×11 k-mesh for the density and further k-points of its own for the field's response): 3.9 min on 16 vCPUs (AMD EPYC).", "r²SCAN DFPT Γ-point phonons, permittivity and Born charges with their ground state (8 atoms, 5×5×5 k-mesh, 8×8×8 k-mesh for the density and further k-points of its own for the field's response): 42 s on 16 vCPUs (AMD EPYC).", "Together these used 73 vCPU-minutes."]}}